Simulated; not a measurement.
{"formula": "La3CuO6", "space_group": "P2/m", "property": "phonon spectrum", "method": {"name": "harmonic phonons by finite displacements in r²SCAN", "program": "The DFT code for the forces and phonopy 4.13 for the interpolation, with our own scripts for the force constants and sums", "known_error": "In our tests of r²SCAN on insulators without moments, the highest optical frequency at Γ, without any longitudinal shift, was typically 1.3% from the measured one (91 crystals) and the entropy at 298 K 1.2% (62), with nine in ten within about 6 and 4%, but one soft polar mode was 30% too low."}, "notes": ["The force constants are from frozen waves at 12 distinct wavevectors, on a superlattice that is at least 11 Å across.", "The LO–TO splitting is from Born charges and ε∞ found by perturbation theory with r²SCAN.", "The optical frequencies at Γ are without the shift of the longitudinal modes.", "The sums over the modes are given whether or not the crystal survives to each temperature, and leave out anharmonicity and thermal expansion.", "An instability between the calculated wavevectors could be missed, as could a weak one to a uniform strain.", "The Debye temperature is that of a Debye spectrum with the same mean frequency, and can lie far from the usual one, which rests on the sound waves.", "The dispersion's lines are in the reciprocal axes of the conventional cell, and run from Γ up to the wave that doubles the primitive cell. A point with * is interpolated, which is least sure for the lowest branches, and can make a real mode imaginary. At ζ = 0 the longitudinal modes have their shift for that direction.", "Wavevectors q are in the reciprocal axes of the conventional cell.", "The remaining notes are on the crystal's structure and ground state.", "In our tests on oxides and fluorides of Cu or Ag that is beyond divalent, the gap in r²SCAN was typically 45 to 65% narrower than HSE06's, which may itself be too wide."], "values": {"has_imaginary_modes": false, "highest_frequency_cm-1": 634, "optical_frequencies_at_gamma_cm-1": [84, 115, 119, 123, 145, 151, 165, 192, 203, 203, 233, 284, 286, 308, 309, 316, 326, 362, 385, 394, 424, 449, 467, 534, 553, 596, 605], "highest_longitudinal_frequency_at_gamma_cm-1": 634, "frequencies_at_zone_boundary_cm-1": {"q = (0, 0, 1/2)": [37, 72, 77, 78, 113, 128, 142, 145, 146, 163, 184, 204, 219, 261, 265, 276, 291, 305, 321, 358, 369, 399, 402, 417, 466, 534, 548, 566, 591, 623], "q = (0, 1/2, 0)": [44, 75, 84, 85, 115, 124, 136, 144, 161, 165, 201, 216, 219, 248, 264, 304, 315, 326, 337, 359, 383, 391, 400, 428, 450, 523, 534, 537, 575, 633], "q = (0, 1/2, 1/2)": [74, 88, 92, 108, 112, 122, 135, 154, 165, 172, 190, 223, 223, 234, 273, 286, 299, 333, 344, 359, 376, 399, 417, 436, 436, 493, 542, 550, 569, 623], "q = (1/2, 1/2, 0)": [83, 84, 99, 110, 110, 139, 146, 156, 168, 194, 201, 201, 203, 239, 240, 306, 337, 361, 361, 373, 381, 392, 413, 461, 463, 488, 509, 539, 567, 568], "q = (1/2, 0, 0)": [87, 89, 91, 115, 134, 134, 155, 156, 158, 171, 181, 188, 207, 239, 245, 270, 286, 325, 362, 368, 373, 387, 431, 473, 476, 496, 502, 541, 579, 589], "q = (1/2, 1/2, 1/2)": [88, 89, 107, 118, 127, 134, 148, 152, 176, 177, 187, 198, 210, 238, 279, 284, 320, 329, 359, 383, 405, 407, 410, 432, 466, 476, 525, 549, 561, 568], "q = (1/2, 0, 1/2)": [96, 98, 101, 101, 128, 137, 143, 150, 166, 168, 175, 197, 206, 253, 261, 287, 289, 309, 327, 364, 380, 388, 434, 454, 476, 503, 505, 539, 584, 591]}, "dispersion_cm-1": {"(ζ, 0, 0)": {"ζ = 0": [0, 0, 0, 84, 115, 119, 124, 148, 151, 185, 192, 203, 203, 233, 286, 308, 309, 316, 324, 362, 380, 385, 424, 441, 467, 477, 534, 553, 596, 616], "ζ = 1/4": [58, 59, 90, 101, 108, 133, 148, 151, 155, 180, 187, 193, 215, 250, 251, 270, 286, 325, 351, 366, 386, 386, 419, 456, 470, 485, 536, 538, 586, 604], "ζ = 1/2": [87, 89, 91, 115, 134, 134, 155, 156, 158, 171, 181, 188, 207, 239, 245, 270, 286, 325, 362, 368, 373, 387, 431, 473, 476, 496, 502, 541, 579, 589]}, "(0, ζ, 0)": {"ζ = 0": [0, 0, 0, 84, 115, 119, 123, 145, 165, 167, 192, 203, 206, 233, 284, 301, 309, 316, 326, 362, 363, 394, 415, 424, 449, 467, 553, 596, 605, 618], "ζ = 1/4*": [33, 41, 81, 93, 113, 115, 126, 140, 162, 164, 197, 207, 219, 241, 269, 307, 309, 326, 329, 371, 373, 377, 408, 435, 436, 492, 541, 583, 583, 627], "ζ = 1/2": [44, 75, 84, 85, 115, 124, 136, 144, 161, 165, 201, 216, 219, 248, 264, 304, 315, 326, 337, 359, 383, 391, 400, 428, 450, 523, 534, 537, 575, 633]}, "(0, 0, ζ)": {"ζ = 0": [0, 0, 0, 84, 115, 119, 124, 151, 163, 192, 203, 203, 208, 233, 286, 289, 308, 309, 316, 362, 363, 385, 394, 424, 467, 534, 553, 558, 596, 623], "ζ = 1/4*": [24, 41, 66, 81, 102, 125, 132, 147, 163, 181, 188, 203, 216, 242, 281, 285, 294, 311, 317, 360, 366, 392, 397, 422, 467, 534, 549, 564, 594, 623], "ζ = 1/2": [37, 72, 77, 78, 113, 128, 142, 145, 146, 163, 184, 204, 219, 261, 265, 276, 291, 305, 321, 358, 369, 399, 402, 417, 466, 534, 548, 566, 591, 623]}}, "density_of_states": {"bin_width_cm-1": 40, "percent_of_modes": [0, 4, 11, 13, 11, 7, 5, 7, 6, 10, 5, 5, 4, 5, 6, 2]}, "mean_frequency_cm-1": 293, "mean_frequency_by_element_cm-1": {"La": 140, "Cu": 272, "O": 374}, "debye_temperature_of_the_mean_frequency_K": 563, "widest_gap_cm-1": 0, "zero_point_energy_meV_per_atom": 54.6, "vibrational_free_energy_meV_per_atom": {"50 K": 54, "100 K": 52, "200 K": 41, "298 K": 21, "600 K": -78, "1000 K": -267}, "vibrational_entropy_J_per_K_mol_atoms": {"50 K": 1.7, "100 K": 6.2, "200 K": 15.6, "298 K": 23.1, "600 K": 38.8, "1000 K": 51.1}, "isochoric_heat_capacity_J_per_K_mol_atoms": {"50 K": 3.8, "100 K": 9.7, "200 K": 17.2, "298 K": 20.6, "600 K": 23.7, "1000 K": 24.5}, "isochoric_specific_heat_at_298_K_J_per_g_K": 0.358, "mean_on_site_force_constant_N_per_m": {"La": 197, "Cu": 375, "O": 148}, "rms_displacement_along_one_axis_at_298_K_Å": {"La": 0.071, "Cu": 0.067, "O": 0.087}, "rms_displacement_along_one_axis_at_0_K_Å": {"La": 0.033, "Cu": 0.037, "O": 0.059}, "rms_displacement_by_axis_at_298_K_Å": {"La": {"a": 0.067, "b": 0.073, "c": 0.071}, "Cu": {"a": 0.072, "b": 0.059, "c": 0.069}, "O": {"a": 0.088, "b": 0.08, "c": 0.091}}}, "structure": {"cell": {"a": 3.983, "b": 5.605, "c": 6.849, "beta": 103.64}, "sites": [["La", "1a", 0, 0, 0], ["La", "2n", 0.3857, 0.5, 0.7191], ["Cu", "1c", 0, 0, 0.5], ["O", "2j", 0.5, 0.2546, 0], ["O", "4o", 0.1296, 0.237, 0.3439]], "relaxed_in": "r²SCAN", "starting_structure": "a calculated one, made by putting other elements into a structure from the Materials Project or the Crystallography Open Database and relaxing it with the learned potential PET-OMat"}, "ground_state": {"method": "r²SCAN", "program": "dft", "energy_above_hull_meV_per_atom": 2, "magnetic_order": "none"}, "notes_on_the_results": {"notes": ["The zone's boundary is listed only where a wave doubles the cell. The softest mode there has 84% of its kinetic energy on La and 16% on O, and moves the atoms mostly along b. La moves furthest.", "The spectrum has no gap wider than 6 cm⁻¹.", "The remaining notes are on the crystal's structure and ground state.", "The crystal's relaxation began in space group P-1 with 10 atoms in the primitive cell, and ended within 0.03 Å of the higher symmetry of space group P2/m."]}, "run_times": {"this_property": ["r²SCAN single point, 23 runs (10 atoms, 192 k-points): 24 to 36 s each on 4 vCPUs (AMD EPYC), summing to 11 min.", "r²SCAN single point, 99 runs: from 13 s (20 atoms, 96 k-points) to 46 s (40 atoms, 48 k-points) on 16 vCPUs (AMD EPYC), summing to 39 min.", "r²SCAN DFPT permittivity and Born charges with their ground state (10 atoms, 144 k-points, further k-points of its own for the field's response): 24 s on 16 vCPUs (AMD EPYC).", "phonopy, phonon spectrum and thermal properties from given force constants (10 atoms): 2 s on 4 vCPUs (AMD EPYC).", "phonopy, phonon density of states from given force constants (10 atoms): 2 s on 4 vCPUs (AMD EPYC).", "phonopy, phonon dispersion from given force constants (10 atoms): 1 s on 4 vCPUs (AMD EPYC).", "Together these used 11 vCPU-hours."]}}